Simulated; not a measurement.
{"formula": "Cs2KZnF6", "space_group": "Fm-3m", "property": "magnetic ordering temperature, exchange couplings and magnons", "method": {"name": "r²SCAN linear response, with a classical Monte Carlo", "program": "The DFT code and UppASD 6.0.2"}, "notes": ["These values belong to the calculated collinear order, which may well not be the real one, and another order would have others.", "The spins are turned slightly, with all the electrons free to relax, and the energy is mapped on E = −Σ J e·e over pairs of unit vectors, so a positive J favours parallel spins.", "The Curie–Weiss temperature is much rougher than an ordering temperature, and can have the wrong sign where couplings compete.", "A coupling's neighbours are the number of such pairs that an atom of its first site has, on average.", "The remaining notes are on the crystal's structure and ground state.", "Without a U, r²SCAN can turn an insulating oxide or halide with moments into a metal.", "r²SCAN can give a metal moments that are too large, or that the real one lacks, and can choose the wrong order."], "caution": "Some of these results are doubtful; see the notes after them.", "values": {"curie_temperature_K": 46, "mean_field_temperature_K": 55, "curie_weiss_temperature_K": 55, "model_keeps_the_order": true, "magnon_bandwidth_meV": 53, "spin_wave_stiffness_meV_Å2": 345, "exchange_stiffness_pJ_per_m": 0.76, "mean_spins_with_what_they_induce_μB": {"Zn": 1.0}, "chief_couplings": [{"pair": "Zn–Zn", "distance_Å": 6.36, "neighbours": 12, "J_meV": 0.21}, {"pair": "Zn–Zn", "distance_Å": 9.0, "neighbours": 6, "J_meV": 2.01}, {"pair": "Zn–Zn", "distance_Å": 12.73, "neighbours": 12, "J_meV": -0.02}]}, "structure": {"cell": {"a": 9.001}, "sites": [["Cs", "8c", 0.25, 0.25, 0.25], ["K", "4a", 0, 0, 0], ["Zn", "4b", 0.5, 0.5, 0.5], ["F", "24e", 0.2836, 0, 0]], "relaxed_in": "r²SCAN", "starting_structure": "a calculated one from the Alexandria database"}, "ground_state": {"method": "r²SCAN", "program": "dft", "energy_above_hull_meV_per_atom": 0, "magnetic_order": "ferromagnetic", "kind_of_order_is_decided_in_this_method": false}, "notes_on_the_results": {"notes": ["No d or f shell in it has a moment of over 0.25 μB, so the model takes the atoms with the largest moments for its spins. Such moments needn't act as rigid spins, so its temperatures may be far off.", "An oxide or a halide without a gap is often a false metal, whose couplings can be far from the real crystal's.", "In this calculation it is a metal. The moment on F (0.12 μB) counts as induced, and not as a spin. Induced moments are by Hirshfeld's partitioning.", "All of one atom's couplings add up to: Zn +14.3 meV. The model fades them out between 12 and 24 Å, and each sum is of the faded ones, though the chief couplings are given whole.", "In the model this order is stable against every small turn, so no spiral, canting or other order lies lower.", "Moments this small change their size as they turn, which the model leaves out, so the temperatures may be wrong by a factor of two or more.", "The magnons are from linear spin-wave theory without anisotropy. The higher magnons would be broadened by the electrons' spin flips. The model holds these small moments at a fixed size, so its magnons may be far off.", "The response is on a k-mesh of 512 points, with a smearing of 0.1 eV.", "A metal's distant couplings converge slowly. In our test on 142 metals of up to 16 atoms, by the force theorem, a k-mesh 1.5 times as fine, with the couplings faded out by 36 Å, changed the mean-field temperature by a median 1%. It changed those stiffnesses and magnon speeds that we would give as values by a median 3%, and one in ten by over 14%, and it reversed the order's stability against small turns in 9 of the metals.", "The remaining notes are on the crystal's structure and ground state.", "The magnetic order is undecided, since the lowest states are too close to rank with confidence.", "The Zn ions lie on a symmetry axis and, by a rough count from the net moment, may have their d level partly filled. Uniform strains that split it led to no clearly lower state, but no run started from a Jahn–Teller distortion that alternates from ion to ion. So r²SCAN could have missed a gap that needs such a distortion, or an order of the orbitals or charges."]}, "run_times": {"this_property": ["r²SCAN single point (10 atoms, 5×5×5 k-mesh, spin-polarised, light settings): 9 s on 4 vCPUs (Intel Xeon).", "r²SCAN single point with exchange couplings (10 atoms, 8×8×8 k-mesh, spin-polarised): 4.0 min on 4 vCPUs (Intel Xeon).", "UppASD, classical Heisenberg Monte Carlo temperature scan with the model's ground state and spin waves (1 spin and 160 couplings per cell, supercells of some thousands of spins): 3.2 min on 2 vCPUs (AMD EPYC).", "Together these used 23 vCPU-minutes."]}}